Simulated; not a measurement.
{"formula": "FrLiCdPo2", "space_group": "I-4m2", "property": "Bader charges", "method": {"name": "r²SCAN+rVV10, with Bader's analysis of the density", "program": "our DFT code", "known_error": "In our tests on over 100 crystals, our DFT code's and VASP's mean charges of an element differed by 0.01 e in the median, and by about 0.3 e at most, in perchlorates, where our DFT code's match a calculation with all the electrons."}, "notes": ["A Bader charge is not an oxidation state: in a salt it's usually smaller, and in an alloy it also counts how the atoms share the space.", "Our own script averages the atoms' charges, and gives any maximum of the density on a bond between two like atoms of a non-metal or metalloid to those atoms.", "The values leave out spin–orbit coupling.", "The remaining notes are on the crystal's structure and ground state.", "Nearly all the compounds of Fr and Po from which the hull is built are copies of like elements' compounds, so a missing competing phase is likelier than usual.", "The ground state's two gaps alone don't show whether spin–orbit coupling has inverted the bands.", "Without spin–orbit coupling, the gap in r²SCAN+rVV10 of a compound of Pb, Bi or Po can be far wider than the real one, as it is in PbTe and Bi₂Te₃.", "With spin–orbit coupling a gap in r²SCAN+rVV10 is usually too narrow, unless the bands are inverted, so it needn't be nearer the real one than the gap without."], "structure": {"cell": {"a": 4.752, "c": 16.031}, "sites": [["Fr", "2a", 0, 0, 0], ["Li", "2c", 0, 0.5, 0.25], ["Cd", "2d", 0, 0.5, 0.75], ["Po", "4e", 0, 0, 0.3584]], "relaxed_in": "r²SCAN+rVV10", "starting_structure": "a guess, made by putting other elements into another crystal's structure, with its cell estimated from like compounds, by learned potentials and a fit to DFT's volumes"}, "values": {"mean_charges_e": {"Fr": 0.76, "Li": 0.88, "Cd": 0.39, "Po": -1.01}, "mean_basin_volumes_Å3": {"Fr": 44.4, "Li": 4.2, "Cd": 25.8, "Po": 53.3}}, "ground_state": {"method": "r²SCAN+rVV10", "program": "our DFT code", "energy_above_hull_meV_per_atom": 0, "magnetic_order": "none"}, "run_times": {"this_property": ["Our DFT code, r²SCAN+rVV10 single point with Bader charges (5 atoms, 243 k-points): 22 s on 4 vCPUs (AMD EPYC)."]}}